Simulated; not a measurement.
{"material": "amorphous Mo₇₆W₂₄", "family": "amorphous metals", "design": {"base": "Mo", "second": "W", "second_percent": 24, "third": null, "third_percent": 0, "fourth": null, "fourth_percent": 0}, "nominal_atomic_percent": {"Mo": 76.0, "W": 24.0}, "method": "One cell of this glass, which learned potentials quenched from the melt and DFT then relaxed. One cell's values scatter about the glass's. So fast a quench leaves more disorder than a real glass has, and the composition may really crystallise or unmix. VASP then calculated the cells in r²SCAN at one k-point, without spin. A cell counts as relaxed if no force is over 0.15 eV/Å. For the moduli, our DFT code relaxed the atoms of this cell further, to a tolerance of 0.01 eV/Å, in r²SCAN at one k-point, at VASP's volume and with spin treated as in VASP. No atom moved by more than 0.01 Å. Our DFT code then relaxed the atoms again under each of six strains, at ±1%. A cell gives no moduli if an atom then moves by over 0.15 Å. One k-point is coarse for a metal, so a finer mesh could move the moduli either way. The moduli are Voigt's averages, an upper bound. Neighbours are counted within the mean of their solid-angle shells, and their means are over the atoms. The mean bond length averages each kind of bond's median. The formation energy is from the elements' crystals and molecules, whose runs had their own cutoff and k-meshes, with no correction.", "check_against_measurements": {"summary": "Against measurements on amorphous metals, this method's mean error, and its root-mean-square error in a change, were: density 3% high and 9% (31 cases); Young's modulus 9% low and 17% (58 cases, and 2 with no value). Over amorphous materials of all sorts, they were 1% high and 2% for 50 bond lengths, and 1% high and 13% for 53 coordination numbers. No formation energy or thermal conductivity was compared. Magnetisations were compared almost only for alloys rich in Fe, Co and Ni. The spins start parallel, so a dilute alloy can keep a moment here and really be no ferromagnet, as Co₄₅Y₅₅ did, with 0.12 T. Moduli for which DFT relaxed the atoms under strain, as here, weren't compared with measurements. In those that were, a learned potential proposed how the atoms shift, which relaxes them less fully, and so gives stiffer values. So this record's method is probably further below measured moduli, on average, than that comparison shows.", "properties": {"density": {"bar": "missed, with an error in a change of 9%, against a bar of 5.5% and 80% for predicting no change", "least_change_taken_as_resolved": "10%"}, "Young's modulus": {"bar": "unchecked", "least_change_taken_as_resolved": "22%"}}}, "atoms_in_the_cell": {"Mo": 76, "W": 24}, "density_g_per_cm3": 11.976, "youngs_modulus_gpa": 157.051, "mean_coordination": 12.98, "mean_bond_length_angstrom": 2.893, "formation_energy_ev_per_atom": 0.374, "bulk_modulus_gpa": 249.373, "shear_modulus_gpa": 56.289, "failures": [], "structure_from_the_learned_potential": {"cubic_cell_side_angstrom": 11.755, "positions_angstrom": {"Mo": [[3.936, 11.033, 5.557], [6.229, 2.385, 11.262], [11.443, 0.991, 8.441], [2.555, 4.766, 2.047], [7.856, 1.723, 5.171], [5.195, 1.405, 4.098], [8.217, 4.703, 6.162], [5.801, 3.305, 6.187], [0.605, 6.323, 0.728], [0.872, 8.214, 6.124], [8.551, 10.932, 2.856], [10.992, 8.82, 11.282], [1.126, 4.024, 11.407], [3.538, 4.334, 6.739], [6.254, 11.459, 1.104], [9.064, 2.549, 9.812], [8.468, 0.821, 0.252], [5.014, 6.531, 2.562], [9.029, 7.024, 11.47], [7.203, 3.016, 8.226], [11.539, 3.734, 8.994], [11.487, 6.277, 9.793], [0.191, 8.622, 2.012], [7.432, 4.837, 10.69], [4.946, 4.774, 9.571], [6.942, 1.922, 2.375], [2.642, 7.803, 2.211], [1.159, 5.339, 6.92], [7.167, 7.521, 9.412], [2.298, 3.004, 8.715], [9.399, 8.539, 2.175], [9.097, 6.507, 4.477], [4.742, 10.927, 8.431], [1.8, 3.855, 4.347], [10.638, 6.685, 6.966], [0.941, 2.422, 6.506], [2.3, 0.829, 3.834], [5.861, 6.152, 5.133], [6.74, 4.142, 3.693], [0.974, 11.322, 5.92], [10.369, 9.016, 4.666], [6.04, 6.882, 11.632], [8.752, 0.732, 7.668], [3.487, 1.742, 6.173], [9.917, 1.455, 2.42], [2.927, 9.404, 7.182], [2.032, 1.373, 10.864], [11.586, 2.04, 4.273], [2.863, 10.093, 10.081], [6.201, 0.418, 6.796], [5.862, 9.632, 10.469], [2.977, 6.313, 4.627], [0.544, 6.559, 3.752], [1.784, 8.198, 11.22], [4.279, 7.727, 9.501], [9.983, 3.01, 6.854], [4.329, 0.244, 11.238], [5.515, 4.3, 1.083], [9.006, 5.435, 8.699], [10.179, 0.337, 5.378], [9.785, 11.245, 9.873], [0.534, 11.217, 10.935], [8.297, 9.758, 11.435], [10.191, 5.996, 2.206], [4.272, 8.94, 0.576], [5.831, 8.936, 6.748], [2.341, 0.319, 8.255], [4.279, 3.813, 3.891], [3.893, 1.662, 1.605], [1.387, 7.794, 8.654], [0.971, 1.539, 1.642], [10.53, 11.062, 1.01], [8.532, 3.545, 1.065], [4.506, 8.582, 4.396], [3.48, 6.13, 0.089], [7.319, 8.331, 4.192]], "W": [[4.716, 2.0, 8.766], [6.701, 8.86, 1.695], [9.196, 3.639, 3.714], [11.648, 11.076, 3.326], [1.952, 9.525, 4.121], [7.542, 6.131, 2.083], [10.239, 4.671, 11.33], [4.106, 10.715, 2.616], [6.223, 5.88, 7.655], [8.126, 10.467, 5.747], [2.365, 5.537, 9.454], [3.709, 6.92, 7.074], [8.227, 7.726, 6.742], [1.987, 10.798, 1.274], [0.48, 10.085, 8.586], [3.64, 3.303, 11.239], [10.935, 1.957, 11.429], [7.654, 10.039, 8.455], [10.225, 10.049, 7.135], [9.773, 8.331, 9.092], [6.241, 10.822, 4.109], [6.916, 0.444, 9.802], [11.509, 3.821, 2.062], [11.1, 4.672, 5.102]]}}, "structure_relaxed_by_dft": {"cubic_cell_side_angstrom": 11.752, "positions_angstrom": {"Mo": [[3.909, 11.016, 5.565], [6.193, 2.391, 11.285], [11.441, 1.046, 8.472], [2.546, 4.629, 2.021], [7.729, 1.659, 5.169], [5.119, 1.381, 4.159], [8.197, 4.697, 6.184], [5.783, 3.305, 6.162], [0.544, 6.318, 0.766], [0.882, 8.154, 6.085], [8.506, 10.88, 2.85], [11.054, 8.846, 11.196], [1.088, 4.046, 11.381], [3.539, 4.367, 6.796], [6.278, 11.447, 1.134], [9.066, 2.552, 9.836], [8.459, 0.816, 0.276], [5.026, 6.552, 2.556], [9.014, 7.169, 11.395], [7.173, 3.017, 8.236], [11.51, 3.737, 9.088], [11.445, 6.273, 9.822], [0.156, 8.638, 2.014], [7.43, 4.778, 10.612], [4.97, 4.823, 9.589], [6.863, 1.941, 2.398], [2.65, 7.726, 2.233], [1.165, 5.386, 6.938], [7.159, 7.555, 9.407], [2.274, 3.024, 8.74], [9.364, 8.492, 2.105], [8.962, 6.386, 4.46], [4.768, 10.848, 8.498], [1.839, 3.852, 4.369], [10.623, 6.709, 6.929], [0.921, 2.502, 6.596], [2.359, 0.759, 3.742], [5.869, 6.172, 5.137], [6.864, 4.247, 3.604], [0.959, 11.379, 5.895], [10.353, 8.986, 4.595], [6.011, 6.835, 11.558], [8.731, 0.795, 7.632], [3.459, 1.783, 6.192], [9.977, 1.342, 2.411], [2.89, 9.444, 7.202], [2.052, 1.32, 10.88], [0.007, 2.03, 4.305], [2.878, 10.097, 10.098], [6.112, 0.407, 6.823], [5.912, 9.643, 10.58], [3.019, 6.241, 4.621], [0.646, 6.545, 3.786], [1.798, 8.146, 11.234], [4.253, 7.762, 9.498], [10.007, 3.005, 6.868], [4.341, 0.176, 11.301], [5.533, 4.326, 1.119], [9.023, 5.467, 8.684], [10.107, 0.428, 5.278], [9.793, 11.292, 9.835], [0.508, 11.175, 10.919], [8.362, 9.837, 11.452], [10.255, 6.045, 2.335], [4.231, 8.874, 0.574], [5.805, 8.966, 6.707], [2.378, 0.329, 8.202], [4.385, 3.848, 3.923], [3.897, 1.812, 1.624], [1.313, 7.842, 8.651], [0.994, 1.579, 1.643], [10.531, 11.001, 1.021], [8.492, 3.44, 1.13], [4.5, 8.556, 4.397], [3.431, 6.071, 0.118], [7.268, 8.298, 4.173]], "W": [[4.709, 1.958, 8.772], [6.667, 8.774, 1.671], [9.312, 3.288, 3.858], [11.698, 11.038, 3.355], [1.983, 9.493, 4.11], [7.738, 6.04, 1.688], [10.08, 4.744, 11.423], [4.133, 10.692, 2.603], [6.208, 5.902, 7.618], [8.12, 10.468, 5.731], [2.372, 5.591, 9.465], [3.728, 6.963, 7.071], [8.207, 7.763, 6.726], [1.99, 10.851, 1.278], [0.474, 10.167, 8.531], [3.632, 3.272, 11.187], [10.93, 1.996, 11.477], [7.662, 10.086, 8.433], [10.23, 10.085, 7.04], [9.788, 8.387, 9.002], [6.217, 10.809, 4.095], [6.906, 0.463, 9.812], [11.464, 3.831, 2.071], [11.09, 4.711, 5.132]]}}, "run_times": ["tight r²SCAN relaxation in our DFT code, 5 runs (100 atoms): 26 to 97 s each on 16 vCPUs (AMD EPYC, Intel Xeon).", "r²SCAN relaxations in our DFT code at a strain of each sign, 16 runs (100 atoms): 65 to 286 s each on 16 vCPUs (AMD EPYC, Intel Xeon)."]}